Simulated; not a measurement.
{"formula": "La2CoSb4", "space_group": "P-4m2", "property": "Mössbauer parameters", "of": {"nucleus": "121Sb"}, "method": {"name": "r²SCAN+rVV10", "program": "dft", "known_error": "In our tests its isomer shifts missed 16 measured ones by 0.5 mm/s on average, and its quadrupole couplings missed 83 measured ones of various elements, three of them Sb's, by 10% in the median."}, "notes": ["The parameters are for atoms at rest. Velocities are for the γ ray of 37.13 keV. The coupling is eQVzz, for the ground level's tabulated quadrupole moment Q of −543 mb (Stone, IAEA, INDC(NDS)-0833, 2021). A site's number counts its element's sites in the structure's order.", "The hyperfine field rests on the calculated magnetic order, leaves out its orbital and dipolar parts, and isn't given as a value. At Sb in Pd₂MnSb it was 15% too large (Phys. Rev. C 13, OSTI 7362589).", "The isomer shift is against InSb, from the density at the nucleus by a straight line that is fitted to the measured shifts of 16 sites. In our tests that line put InSb itself at +0.47 mm/s, and not at zero. How well it ranks similar crystals hasn't been tested.", "Spin–orbit coupling is left out, which can move the gradients at and beside Sb. In our tests it moved some heavy elements' by next to nothing, and Bi's in Bi₂Se₃ by over half.", "The gradients are those of the magnetic state, whose order, uneven filling of the orbitals or slight distortion can give a site a gradient or an asymmetry that the structure's symmetry forbids.", "A range runs over a site's atoms, which the magnetic state makes differ.", "The remaining notes are on the crystal's structure and ground state.", "r²SCAN puts the magnetic metals Cr, Fe and Co too low in energy beside many of their compounds, so one that has been made can seem unstable, most of all where that element is among its competing phases.", "r²SCAN+rVV10 can give a metal moments that are too large, or that the real one lacks, and can choose the wrong order."], "structure": {"cell": {"a": 4.422, "c": 9.895}, "sites": [["La", "2g", 0, 0.5, 0.2365], ["Co", "1a", 0, 0, 0], ["Sb", "1c", 0.5, 0.5, 0.5], ["Sb", "1d", 0, 0, 0.5], ["Sb", "2g", 0, 0.5, 0.8767]], "relaxed_in": "r²SCAN+rVV10", "starting_structure": "a calculated one from the Materials Project"}, "values": {"sites": {"Sb1": {"isomer_shift_mm_per_s": -1.04, "quadrupole_coupling_mm_per_s": 17.72, "Vzz_1e21_V_per_m2": -40.4, "asymmetry": 0.0, "Vzz_axis": "along c", "contact_hyperfine_field_T": null}, "Sb2": {"isomer_shift_mm_per_s": -1.33, "quadrupole_coupling_mm_per_s": 18.48, "Vzz_1e21_V_per_m2": -42.1, "asymmetry": 0.02, "Vzz_axis": "along c", "contact_hyperfine_field_T": null}, "Sb3": {"isomer_shift_mm_per_s": {"from": 0.9, "to": 0.92}, "quadrupole_coupling_mm_per_s": {"from": -3.74, "to": -3.08}, "Vzz_1e21_V_per_m2": {"from": 7.01, "to": 8.53}, "asymmetry": {"from": 0.03, "to": 0.49}, "Vzz_axis": "along c", "contact_hyperfine_field_T": null}}, "mean_isomer_shift_mm_per_s": -0.14}, "ground_state": {"method": "r²SCAN+rVV10", "program": "dft", "energy_above_hull_meV_per_atom": 70, "magnetic_order": "antiferromagnetic"}, "notes_on_the_results": {"notes": ["At Sb1 the calculation gives a contact hyperfine field of zero.", "At Sb2 the calculation gives a contact hyperfine field of size 2.5 T.", "At Sb3 the calculation gives a contact hyperfine field of size 0.0 to 1.6 T.", "By Löwdin's projections, Sb1's valence shell holds 1.67 s and 3.41 p electrons, of which the p orbital along the axis of Vzz holds 1.40 electrons, and the two across it 1.00 each on average; Sb2's valence shell holds 1.68 s and 3.37 p electrons, of which the p orbital along the axis of Vzz holds 1.40 electrons, and the two across it 0.99 each on average; Sb3's valence shell holds 1.59 s and 3.72 p electrons, of which the p orbital along the axis of Vzz holds 1.20 electrons, and the two across it 1.26 each on average. These counts move charge from anions to cations, so they compare only between sites with like neighbours, and to about 0.03 electron. In our tests such counts followed large changes of a gradient, but not always those of about 10%. In a few test crystals an s electron was worth about −19 mm/s of shift, and a p electron +1."]}, "run_times": {"this_property": ["r²SCAN+rVV10 single point with electric field gradients, 2 runs (14 atoms, spin-polarised): 2.5 min (280 k-points) and 3.6 min (528 k-points) on 16 vCPUs (AMD EPYC).", "r²SCAN+rVV10 single point (14 atoms, 280 k-points, spin-polarised): 2.8 min on 16 vCPUs (AMD EPYC).", "Together these used 2.4 vCPU-hours."]}}